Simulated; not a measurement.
{"formula": "BeBr2", "space_group": "Ibam", "property": "relaxed structure and ground state", "method": {"name": "SCAN", "program": "VASP 6.6.1", "in_general": "The crystal is relaxed with density functional theory in VASP, a plane-wave PAW code, using SCAN, a meta-GGA functional, with spin. DFT starts from a learned potential's guess (PET-MAD or PET-OMat) where that lies near the starting structure, and from the starting structure too where the guess goes far. A few collinear magnetic orders are tried wherever a moment survives, and the relaxation keeps the starting symmetry unless such an order lowers it. All this is at 0 K, for perfectly ordered crystals, without zero-point energy, spin–orbit coupling, a Hubbard U or long-range dispersion forces. VASP gives the energies, forces and stresses, and our own optimiser moves the atoms and the cell, with the stress corrected for the finite cutoff."}, "values": {"volume_Å3_per_atom": 27.86, "density_g_per_cm3": 3.35, "formation_energy_eV_per_atom": -1.148, "band_gap_eV": 5.93, "least_direct_gap_eV": 6.17, "magnetic_order": "none"}, "structure": {"cell": {"a": 5.692, "b": 10.592, "c": 5.545}, "sites": [["Be", "4a", 0, 0, 0.25], ["Br", "8j", 0.2101, 0.1131, 0]], "relaxed_in": "SCAN", "starting_structure": "a measured one from the Crystallography Open Database", "before_relaxation": {"space_group": "Ibam", "cell": {"a": 5.569, "b": 10.405, "c": 5.543}, "sites": [["Be", "4a", 0, 0, 0.25], ["Br", "8j", 0.2142, 0.115, 0]]}}, "measured": ["Measured at an unlisted temperature: a = 5.569 Å, b = 10.405 Å and c = 5.543 Å (Zhurnal Neorganicheskoi Khimii 45, 1619, 2000; COD 1526850). The relaxed volume is 4.1% larger. In the measured cell, the relaxed fractional coordinates put every atom within 0.03 Å of its measured place."], "notes_on_the_results": {"notes": ["Relaxed BeBr₂: space group Ibam, 6 atoms in the primitive cell, 27.86 Å³ per atom, 3.35 g/cm³", "Neighbours: Be has 4 Br at 2.19 Å [BeBr₄ tetrahedron, angles 101 to 114°]. Br has 2 Be at 2.19 Å (79° apart). The shortest Be–Be distance is 2.77 Å.", "The strongest bonds, judged by their lengths, form chains, and the shortest contact between those is Br–Br at 4.04 Å.", "Formation energy: −1.148 eV per atom, from hcp Be (space group P6_3/mmc) and solid Br₂ (space group Cmce).", "Magnetism: no moments survive from a start with parallel spins.", "Band gap (SCAN): 5.93 eV, indirect, from a point near k = (0.54, 0, 0) to Γ. The least direct gap is 6.17 eV, at Γ. Here k is in the reciprocal axes of the conventional cell."]}, "run_times": {"this_calculation": ["VASP, SCAN single point (6 atoms, 32 k-points, spin-polarised, light settings): 52 s on 4 vCPUs (AMD EPYC).", "The learned potential PET-OMat, finite-difference Hessian to precondition DFT's relaxation, 2 runs (6 atoms): 9 to 17 s each on 4 vCPUs (AMD EPYC).", "VASP, SCAN relaxation, 2 runs (6 atoms, 3 steps): 96 s (32 k-points) and 2.6 min (128 k-points) on 4 vCPUs (AMD EPYC).", "VASP, SCAN single point with band energies (6 atoms, 72 k-points, bands at 97 k-points): 3.3 min on 4 vCPUs (AMD EPYC).", "Together these used 35 vCPU-minutes."]}}